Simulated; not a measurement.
{"formula": "CaMoRuP2", "space_group": "I-4m2", "property": "band gap", "method": {"name": "HSE06, without phonons or spin–orbit coupling", "program": "dft", "known_error": "In our tests HSE06 closed several narrow gaps, of up to 0.3 eV, and an optical one of 0.75 eV. A zero can also be false where the real crystal has a lower symmetry."}, "values": {"band_gap_eV": 0.0}, "structure": {"cell": {"a": 4.154, "c": 9.721}, "sites": [["Ca", "2a", 0, 0, 0], ["Mo", "2c", 0, 0.5, 0.25], ["Ru", "2d", 0, 0.5, 0.75], ["P", "4e", 0, 0, 0.3666]], "relaxed_in": "r²SCAN", "starting_structure": "a calculated one from the Alexandria database"}, "ground_state": {"method": "r²SCAN", "program": "dft", "energy_above_hull_meV_per_atom": 113, "band_gap_eV": 0.0, "magnetic_order": "none"}, "run_times": {"this_property": ["HSE06 single point with band energies (5 atoms, 243 k-points, bands at 9 k-points): 18 s on 16 vCPUs (AMD EPYC)."]}}